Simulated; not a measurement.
{"formula": "HgIn2S4", "space_group": "Fd-3m", "property": "the gap in a hybrid whose share of exact exchange follows the crystal's screening", "method": {"name": "a dielectric-dependent hybrid, starting from the crystal as relaxed in r²SCAN", "program": "dft", "run_in": "DD-r²SCANH with spin–orbit coupling", "in_general": "DD-r²SCANH is r²SCAN with a share 1/ε∞ of exact exchange at every range. Elements beyond Ni bring spin–orbit coupling, except beside some lanthanides. Zero-point motion, narrowing wide gaps by up to 1 eV, is omitted. Allowing for both, over 39 solids (Riemelmoser et al., 2026, Nat. Commun. 17, 8323) its mean error was 0.1 eV for gaps under 4.5 eV and 0.4 above. HSE06 rivals it only below 2 eV. The DFT code gives the permittivity and the levels, and our own scripts find the band edges among them.", "caveats": ["This hybrid has no fitted number, but its authors chose r²SCAN as its base by agreement with measured band gaps, and this crystal may have been among those compared."]}, "notes": ["The DFT code calculated the crystal as relaxed in r²SCAN, with no atom moved, in the dielectric-dependent hybrid DD-r²SCANH, which here is r²SCAN with 13.0% exact exchange at every range.", "That share is the inverse of the electronic permittivity, which by perturbation theory in r²SCAN is 7.70."], "structure": {"origin_choice": 2, "cell": {"a": 10.943}, "sites": [["Hg", "8a", 0.125, 0.125, 0.125], ["In", "16d", 0.5, 0.5, 0.5], ["S", "32e", 0.2601, 0.2601, 0.2601]], "relaxed_in": "r²SCAN", "starting_structure": "a measured one from the Crystallography Open Database"}, "values": {"band_gap_by_DD-r²SCANH_in_eV": 1.65, "excess_of_the_least_direct_gap_over_the_band_gap_by_DD-r²SCANH_in_eV": 0.23, "electronic_permittivity_by_r²SCAN": 7.7}, "notes_on_the_results": {"notes": ["Band gap in DD-r²SCANH, with spin–orbit coupling: 1.65 eV, indirect, from a point near k = (0.54, 0.54, 0) to Γ. The least direct gap is 1.88 eV, at Γ. Without the coupling the band gap is the same. The change that the coupling makes was found on a coarser k-mesh. Here k is in the reciprocal axes of the conventional cell."]}, "run_times": {"this_calculation": ["r²SCAN DFPT permittivity and Born charges with their ground state (14 atoms, 4×4×4 k-mesh, 7×7×7 k-mesh for the density and further k-points of its own for the field's response): 56 s on 16 vCPUs (Intel Xeon).", "r²SCAN-based global hybrid single point, 2 runs (14 atoms): 28 s (3×3×3 k-mesh) and 30 s (4×4×4 k-mesh) on 16 vCPUs (Intel Xeon).", "r²SCAN-based global hybrid single point with band energies, 2 runs (14 atoms): 71 s (3×3×3 k-mesh, bands at 4 k-points) and 79 s (4×4×4 k-mesh, bands at 1 k-point) on 16 vCPUs (Intel Xeon).", "r²SCAN+SOC single point with band energies (14 atoms, 4×4×4 k-mesh, with a search for the band edges over many further k-points): 10 s on 16 vCPUs (AMD EPYC).", "r²SCAN-based global hybrid+SOC single point with band energies (14 atoms, 3×3×3 k-mesh, bands at 2 k-points): 1.7 min on 32 vCPUs (Intel Xeon).", "Together these used 2.1 vCPU-hours."]}}